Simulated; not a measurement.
{"material": "amorphous Be₀.₉La₀.₁O₁.₀₅ on GaN", "family": "amorphous insulators on GaN and silicon carbide", "design": {"channel": "GaN", "host": "Be", "guest": "La", "share": 0.1, "nitrogen": 0}, "what": "one cell of amorphous Be₀.₉La₀.₁O₁.₀₅", "formula": "Be59La6O68", "method": "Quenched from the melt with the learned potential PET-MAD, which also gave the vibrations, and relaxed with its cell in r²SCAN (our DFT code). The gap with vibrations is from one snapshot, so its difference from the gap at rest is noisy. A gap is at Γ. It passes over one filled level for every 20 anions, and up to as many empty ones that are spread over fewer than ten atoms. The optical permittivity is from r²SCAN in VASP.", "check_against_measurements": {"summary": "Barriers for holes were compared with 18 photoemission values from three groups, mostly of simple oxides on GaN. A change of insulator within one group's values was 0.63 eV off, against 1.03 eV for predicting no change, but among the metal oxides alone it was hardly better than predicting no change. Barriers for electrons failed the same check (1.6 eV off, no better than no change), and oxynitrides, the interface's own dipole and the other properties are unchecked.", "properties": {"barrier for holes": {"bar": "missed, with an error in a change of 0.63 eV, where 0.5 was allowed and predicting no change gives 1.03", "least_change_taken_as_resolved": "0.65 eV"}}, "failed": {"barrier for electrons": "an error in a change of 1.63 eV, against a bar of 0.50 and 1.60 for predicting no change"}}, "known_limit": "Against 12 measured cases on GaN and SiC, ten of this method's conduction edges were within about 0.8 eV, as often high as low. MgO's was about 3 eV too low, and that of an oxide of Al and Ti 1.5 eV too high. So a change in the barrier for electrons between insulators was no better than predicting none.", "caveats": ["By our own rule, a cell is partly crystallised if its cations' strongest Bragg peak is over half a perfect crystal's. Glassy ones have 0.15 to 0.4 of it, and some lie between.", "The hybrid's gaps of these glasses can miss those of real films by about 2 eV either way. Silica's is 9.9 eV against a measured 8.9 (Afanas'ev and Stesmans, 2000), and MgO's barriers on GaN are 2.3 eV for holes and 0.1 for electrons, against a measured 1.2 and 2.8 (Supardan and colleagues, 2019)."], "quench_ps": 15.0, "partly_crystallised": false, "density_g_cm3": 3.186, "optical_permittivity_zz": 2.86, "gap_ev": {"r2scan": 5.148, "hse06": 5.863, "dielectric_dependent_pbe0": 7.585, "dielectric_dependent_pbe0_with_vibrations": 7.261}, "cations": {"Be": {"anions_around": 3.61, "median_bond_angstrom": 1.603}, "La": {"anions_around": 7.833, "median_bond_angstrom": 2.605}}, "largest_force_left_ev_angstrom": 0.044, "structure_from_learned_potential": {"lattice_angstrom": [[10.849, 0.0, 0.0], [0.0, 10.849, 0.0], [0.0, 0.0, 10.849]], "sites_fractional": [["Be", 0.241, 0.5432, 0.2991], ["Be", 0.6785, 0.849, 0.6705], ["O", 0.1811, 0.8247, 0.9405], ["O", 0.0742, 0.2771, 0.0641], ["O", 0.2936, 0.7957, 0.7256], ["O", 0.1802, 0.3326, 0.4523], ["Be", 0.9651, 0.5108, 0.2257], ["Be", 0.6395, 0.9449, 0.0857], ["Be", 0.589, 0.7268, 0.2264], ["O", 0.2894, 0.0091, 0.0911], ["O", 0.459, 0.9928, 0.2829], ["Be", 0.2788, 0.1086, 0.5577], ["O", 0.5381, 0.8903, 0.7015], ["Be", 0.2931, 0.1389, 0.75], ["La", 0.0073, 0.0422, 0.744], ["O", 0.1294, 0.3954, 0.6919], ["Be", 0.0162, 0.8061, 0.528], ["O", 0.9814, 0.4881, 0.3674], ["Be", 0.8977, 0.1599, 0.3108], ["O", 0.8903, 0.4262, 0.1414], ["O", 0.7943, 0.5736, 0.5145], ["O", 0.6996, 0.7692, 0.5517], ["O", 0.1782, 0.4133, 0.246], ["Be", 0.5297, 0.2046, 0.7345], ["O", 0.4627, 0.617, 0.7338], ["O", 0.573, 0.9615, 0.9634], ["O", 0.6423, 0.2348, 0.0524], ["Be", 0.0795, 0.3723, 0.3505], ["Be", 0.8512, 0.8412, 0.7663], ["O", 0.7649, 0.1521, 0.8322], ["O", 0.6281, 0.8057, 0.1164], ["Be", 0.7467, 0.6489, 0.8718], ["Be", 0.5923, 0.8662, 0.8476], ["O", 0.3613, 0.4825, 0.3619], ["O", 0.9205, 0.0113, 0.3269], ["Be", 0.6466, 0.4264, 0.8164], ["Be", 0.1512, 0.6044, 0.1114], ["Be", 0.2322, 0.3627, 0.5818], ["Be", 0.7294, 0.1568, 0.1328], ["O", 0.407, 0.0481, 0.5261], ["La", 0.0966, 0.0638, 0.1799], ["O", 0.5298, 0.5814, 0.5035], ["Be", 0.5974, 0.0334, 0.3001], ["Be", 0.8496, 0.2632, 0.8433], ["O", 0.927, 0.7766, 0.6405], ["Be", 0.7887, 0.4985, 0.65], ["Be", 0.4345, 0.7743, 0.7506], ["Be", 0.3556, 0.9292, 0.2076], ["O", 0.8149, 0.6392, 0.0051], ["Be", 0.3911, 0.658, 0.1141], ["O", 0.8615, 0.1895, 0.171], ["Be", 0.4284, 0.1009, 0.3862], ["Be", 0.2795, 0.8791, 0.0247], ["Be", 0.8412, 0.7149, 0.5307], ["O", 0.0136, 0.1989, 0.5813], ["Be", 0.0441, 0.6216, 0.4273], ["O", 0.885, 0.3788, 0.5986], ["O", 0.5048, 0.6175, 0.2085], ["O", 0.3278, 0.3436, 0.0592], ["La", 0.6704, 0.4667, 0.0889], ["O", 0.5696, 0.3941, 0.2699], ["O", 0.2965, 0.2461, 0.6401], ["O", 0.1718, 0.5036, 0.0156], ["Be", 0.3194, 0.4661, 0.969], ["O", 0.9544, 0.8699, 0.8568], ["Be", 0.1905, 0.3753, 0.1], ["Be", 0.5578, 0.5567, 0.6428], ["Be", 0.6621, 0.638, 0.468], ["Be", 0.1005, 0.1993, 0.4569], ["O", 0.109, 0.6369, 0.7713], ["O", 0.221, 0.0313, 0.6809], ["Be", 0.2395, 0.33, 0.7761], ["Be", 0.2189, 0.7406, 0.2939], ["O", 0.3886, 0.8135, 0.0996], ["La", 0.9702, 0.5103, 0.934], ["O", 0.2631, 0.6458, 0.1887], ["La", 0.4188, 0.1726, 0.9985], ["O", 0.5763, 0.1637, 0.3771], ["Be", 0.8156, 0.0244, 0.414], ["Be", 0.0954, 0.2016, 0.9327], ["O", 0.4927, 0.768, 0.8901], ["O", 0.6822, 0.9737, 0.4201], ["O", 0.3751, 0.2344, 0.3239], ["Be", 0.0475, 0.9029, 0.9623], ["Be", 0.4843, 0.5021, 0.289], ["Be", 0.1912, 0.9446, 0.4239], ["Be", 0.9771, 0.6485, 0.6951], ["O", 0.4341, 0.1054, 0.773], ["O", 0.8591, 0.5788, 0.759], ["O", 0.0287, 0.5743, 0.5698], ["Be", 0.0102, 0.317, 0.6776], ["Be", 0.5115, 0.2763, 0.3189], ["O", 0.7185, 0.7839, 0.8064], ["O", 0.8021, 0.1649, 0.4583], ["Be", 0.2858, 0.3431, 0.3445], ["O", 0.1406, 0.8679, 0.5359], ["Be", 0.1922, 0.7475, 0.8195], ["O", 0.6838, 0.033, 0.1817], ["O", 0.9855, 0.2641, 0.8188], ["Be", 0.1412, 0.5388, 0.6579], ["Be", 0.9451, 0.2964, 0.1314], ["O", 0.2243, 0.2115, 0.86], ["O", 0.1767, 0.6429, 0.3855], ["O", 0.7865, 0.9601, 0.6849], ["O", 0.3227, 0.4339, 0.8253], ["Be", 0.4978, 0.6204, 0.8889], ["O", 0.6712, 0.727, 0.3409], ["Be", 0.4856, 0.0247, 0.6495], ["O", 0.0198, 0.6244, 0.1613], ["Be", 0.3564, 0.5229, 0.7267], ["Be", 0.2328, 0.8937, 0.6453], ["O", 0.6542, 0.4631, 0.6789], ["O", 0.063, 0.0609, 0.9507], ["Be", 0.5083, 0.8298, 0.0189], ["Be", 0.3919, 0.5391, 0.4907], ["La", 0.8693, 0.7838, 0.1858], ["O", 0.7744, 0.369, 0.8978], ["O", 0.6152, 0.1302, 0.6345], ["O", 0.5636, 0.2984, 0.8344], ["O", 0.6282, 0.5537, 0.8934], ["O", 0.0138, 0.2399, 0.3385], ["O", 0.1873, 0.0856, 0.4378], ["O", 0.2342, 0.8815, 0.2999], ["O", 0.297, 0.5075, 0.596], ["Be", 0.8894, 0.2498, 0.5313], ["Be", 0.7209, 0.0778, 0.7211], ["O", 0.9462, 0.7426, 0.4187], ["Be", 0.6578, 0.1299, 0.4894], ["Be", 0.6764, 0.2468, 0.9123], ["Be", 0.9185, 0.4915, 0.5029], ["O", 0.4089, 0.5769, 0.995], ["Be", 0.6711, 0.8363, 0.4323], ["O", 0.0119, 0.8907, 0.105]]}, "structure_after_r2scan": {"lattice_angstrom": [[10.879, 0.114, 0.098], [0.114, 10.882, -0.133], [0.098, -0.133, 10.803]], "sites_fractional": [["Be", 0.2401, 0.5433, 0.3003], ["Be", 0.6764, 0.8499, 0.6679], ["O", 0.1808, 0.8258, 0.9393], ["O", 0.0752, 0.2766, 0.0682], ["O", 0.2911, 0.7932, 0.7206], ["O", 0.1812, 0.3339, 0.4534], ["Be", 0.963, 0.5144, 0.2256], ["Be", 0.6363, 0.9422, 0.0849], ["Be", 0.588, 0.7205, 0.2244], ["O", 0.2891, 0.0085, 0.0926], ["O", 0.4641, 0.9931, 0.2789], ["Be", 0.2826, 0.1084, 0.5576], ["O", 0.5349, 0.8904, 0.7014], ["Be", 0.2938, 0.1398, 0.7515], ["La", 0.0057, 0.0434, 0.7431], ["O", 0.128, 0.3971, 0.6945], ["Be", 0.0109, 0.8069, 0.5309], ["O", 0.9829, 0.4922, 0.3662], ["Be", 0.8948, 0.1625, 0.3166], ["O", 0.8893, 0.4289, 0.142], ["O", 0.7942, 0.5709, 0.5158], ["O", 0.6969, 0.767, 0.5482], ["O", 0.179, 0.411, 0.2483], ["Be", 0.5287, 0.2086, 0.7363], ["O", 0.4611, 0.6128, 0.7342], ["O", 0.5662, 0.9596, 0.9661], ["O", 0.6479, 0.2332, 0.0516], ["Be", 0.0791, 0.3756, 0.3545], ["Be", 0.8475, 0.8441, 0.767], ["O", 0.7705, 0.1545, 0.8274], ["O", 0.6218, 0.8048, 0.1181], ["Be", 0.7467, 0.6498, 0.8716], ["Be", 0.5879, 0.8651, 0.8475], ["O", 0.3604, 0.4831, 0.3613], ["O", 0.9275, 0.0164, 0.3289], ["Be", 0.6464, 0.4274, 0.8169], ["Be", 0.1499, 0.6032, 0.1126], ["Be", 0.233, 0.3619, 0.5834], ["Be", 0.7349, 0.1552, 0.1304], ["O", 0.4119, 0.0478, 0.5246], ["La", 0.0937, 0.0645, 0.179], ["O", 0.5297, 0.5761, 0.5036], ["Be", 0.606, 0.0266, 0.2981], ["Be", 0.8511, 0.2662, 0.8417], ["O", 0.922, 0.7739, 0.6431], ["Be", 0.7896, 0.4955, 0.6495], ["Be", 0.4314, 0.7728, 0.7497], ["Be", 0.3562, 0.9293, 0.2096], ["O", 0.8142, 0.6418, 0.0055], ["Be", 0.3881, 0.6564, 0.1142], ["O", 0.8639, 0.1927, 0.1763], ["Be", 0.4343, 0.0993, 0.3864], ["Be", 0.2775, 0.877, 0.0261], ["Be", 0.8387, 0.7126, 0.532], ["O", 0.0191, 0.197, 0.5858], ["Be", 0.0431, 0.6232, 0.4274], ["O", 0.8911, 0.3788, 0.5936], ["O", 0.5017, 0.6143, 0.2064], ["O", 0.3305, 0.3437, 0.0596], ["La", 0.6711, 0.466, 0.0883], ["O", 0.5707, 0.3914, 0.2704], ["O", 0.2967, 0.245, 0.6394], ["O", 0.1718, 0.4996, 0.017], ["Be", 0.3193, 0.4649, 0.9685], ["O", 0.951, 0.8754, 0.856], ["Be", 0.1916, 0.3738, 0.1008], ["Be", 0.5576, 0.5511, 0.6419], ["Be", 0.6621, 0.6302, 0.4661], ["Be", 0.1052, 0.2019, 0.4624], ["O", 0.1063, 0.6388, 0.7718], ["O", 0.2262, 0.0312, 0.6817], ["Be", 0.2378, 0.33, 0.7774], ["Be", 0.2177, 0.7412, 0.2966], ["O", 0.3844, 0.8111, 0.1021], ["La", 0.9724, 0.5106, 0.9326], ["O", 0.2603, 0.6439, 0.1894], ["La", 0.4223, 0.1685, 0.0004], ["O", 0.5827, 0.1618, 0.3779], ["Be", 0.8159, 0.0215, 0.4124], ["Be", 0.0966, 0.2017, 0.9348], ["O", 0.4884, 0.7681, 0.8888], ["O", 0.6938, 0.956, 0.3982], ["O", 0.3803, 0.2343, 0.3271], ["Be", 0.0459, 0.906, 0.9599], ["Be", 0.4833, 0.5003, 0.2874], ["Be", 0.1851, 0.9471, 0.4252], ["Be", 0.9742, 0.6484, 0.6966], ["O", 0.4361, 0.1084, 0.7726], ["O", 0.8574, 0.5778, 0.7592], ["O", 0.0291, 0.5745, 0.5698], ["Be", 0.0108, 0.3173, 0.6783], ["Be", 0.5157, 0.2741, 0.3188], ["O", 0.7164, 0.7857, 0.8068], ["O", 0.8023, 0.1646, 0.4605], ["Be", 0.2883, 0.3437, 0.345], ["O", 0.131, 0.8753, 0.5399], ["Be", 0.1904, 0.7473, 0.8174], ["O", 0.6914, 0.031, 0.1741], ["O", 0.9869, 0.2688, 0.8218], ["Be", 0.1403, 0.5389, 0.6576], ["Be", 0.9433, 0.2985, 0.1308], ["O", 0.2236, 0.2138, 0.8612], ["O", 0.1762, 0.6459, 0.3889], ["O", 0.782, 0.9594, 0.6816], ["O", 0.3218, 0.4324, 0.8239], ["Be", 0.4956, 0.62, 0.8881], ["O", 0.6729, 0.7097, 0.3357], ["Be", 0.4827, 0.023, 0.6495], ["O", 0.0178, 0.6256, 0.1618], ["Be", 0.3551, 0.521, 0.7272], ["Be", 0.231, 0.8936, 0.6449], ["O", 0.6556, 0.4586, 0.6776], ["O", 0.0628, 0.0624, 0.9498], ["Be", 0.504, 0.828, 0.0209], ["Be", 0.3911, 0.5382, 0.4914], ["La", 0.8662, 0.79, 0.1836], ["O", 0.7727, 0.3714, 0.8971], ["O", 0.6177, 0.1402, 0.6339], ["O", 0.5643, 0.3007, 0.8379], ["O", 0.6278, 0.5567, 0.8938], ["O", 0.0015, 0.2489, 0.3602], ["O", 0.1913, 0.0879, 0.4377], ["O", 0.2346, 0.8812, 0.3029], ["O", 0.2957, 0.5065, 0.5969], ["Be", 0.9053, 0.2517, 0.5151], ["Be", 0.7226, 0.0823, 0.7158], ["O", 0.9434, 0.7426, 0.421], ["Be", 0.6604, 0.1592, 0.4951], ["Be", 0.6784, 0.2481, 0.911], ["Be", 0.9211, 0.4919, 0.5031], ["O", 0.4047, 0.5774, 0.9923], ["Be", 0.6757, 0.8246, 0.424], ["O", 0.0108, 0.8928, 0.1026]]}, "run_times": ["r²SCAN and HSE06 on the channel's crystal in our DFT code (4 atoms): 11 s on 16 vCPUs (Intel Xeon).", "melt, quench and vibrations of the glass with PET-MAD, 6 runs (133 atoms): 3,466 to 3,728 s each on 4 vCPUs (AMD EPYC).", "r²SCAN relaxation of the glass in our DFT code, 6 runs (133 atoms): 137 to 280 s each on 16 vCPUs (Intel Xeon).", "levels of the glass in our DFT code, once with HSE06 and twice with dielectric-dependent PBE0, 6 runs (133 atoms): 236 to 399 s each on 16 vCPUs (Intel Xeon).", "melt and quench of the insulator on the channel with PET-MAD, 10 runs (333 atoms): 1,133 to 2,288 s each on 16 vCPUs (AMD EPYC, Intel Xeon).", "r²SCAN relaxation of the stack in our DFT code, 10 runs (423 atoms): 355 to 761 s each on 16 vCPUs (Intel Xeon)."]}